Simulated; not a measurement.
{"formula": "PdBi4", "space_group": "P4/nbm", "property": "plasma frequency and Fermi velocity", "method": {"name": "r²SCAN+rVV10", "program": "The DFT code and BoltzTraP2 26.3.1", "known_error": "In our tests on 28 metals, its plasma frequencies missed the measured ones by 13% in the median and were mostly too high, most of all in the magnets Fe and FeSn, at 1.7 and 2.6 times the measured."}, "notes": ["BoltzTraP2 interpolated the bands from 3375 irreducible k-points. The sums over the Fermi surface are at 300 K, without spin–orbit coupling. The plasma frequency is Drude's, unscreened. All electrons are taken to have one mean free path λ, which isn't calculated. Correlations that make electrons heavier are left out."], "values": {"plasma_frequency_eV": 5.3, "rms_fermi_velocity_1e5_m_per_s": 8.41, "resistivity_times_mean_free_path_1e-16_ohm_m2": 15.8, "lowest_plasma_frequency_eV": 5.18, "highest_plasma_frequency_eV": 5.55, "resistivity_times_mean_free_path_along_best_axis_1e-16_ohm_m2": 14.6, "resistivity_times_mean_free_path_along_worst_axis_1e-16_ohm_m2": 16.5}, "structure": {"origin_choice": 2, "cell": {"a": 6.685, "c": 6.215}, "sites": [["Pd", "2a", 0.25, 0.25, 0], ["Bi", "8m", 0.0714, 0.9286, 0.2561]], "relaxed_in": "r²SCAN+rVV10", "starting_structure": "a calculated one, made by putting other elements into a structure from the Materials Project or the Crystallography Open Database and relaxing it with the learned potential PET-OMat"}, "ground_state": {"method": "r²SCAN+rVV10", "program": "dft", "energy_above_hull_meV_per_atom": 56, "magnetic_order": "none"}, "notes_on_the_results": {"notes": ["The plasma frequency is 5.18 eV in the ab plane and 5.55 along c, with a root mean square of 5.30. On their own k-mesh, these sums have 0.42 states per eV and atom at the Fermi level.", "The resistivity times λ is 16.5 × 10⁻¹⁶ Ω m² in the ab plane and 14.6 along c, with a harmonic mean of 15.8."]}, "run_times": {"this_property": ["r²SCAN+rVV10 single point with band energies, 13 runs (10 atoms, 180 k-points): from 8 s (bands at 36 k-points) to 52 s (bands at 1,264 k-points) on 16 vCPUs, summing to 5.4 min.", "BoltzTraP2, band interpolation and Boltzmann transport, 5 runs (10 atoms, 5 bands): from 5 s (36 irreducible k-points) to 18 s (1,264 irreducible k-points) on 4 vCPUs (Intel Xeon), summing to 49 s.", "BoltzTraP2, band interpolation and Boltzmann transport (10 atoms, 5 bands, 3,375 irreducible k-points): 89 s on 32 vCPUs (AMD EPYC).", "Together these used 2.3 vCPU-hours."]}}